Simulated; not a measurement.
{"formula": "La2Co2Zn", "space_group": "C2/c", "property": "relaxed structure and formation energy", "method": {"name": "r²SCAN", "program": "dft", "known_error": "On magnetic metals in our tests, it missed measured formation enthalpies by 0.08 eV per atom and volumes by 2% on average. Its competing phases and elements may have used any of our builds. Put on one zero, their energies agreed within 0.13 meV per atom in nine of ten, but about one magnetic run in fifty ended in another state."}, "notes": ["A learned potential took the relaxation's first steps, and DFT finished it. No distortion of lower symmetry was looked for, except any that an order of spins or orbitals brings, so the crystal may be unstable against one.", "The hull is built from a list of measured and predicted phases of these elements, in the same method. Most of those were relaxed by a learned potential and then loosely by DFT, which in a few left the potential's cell as it was.", "In our tests the cohesive energies of 22 transition metals missed by 0.4 eV per atom on average, and a compound carries its elements' errors in proportion.", "The states at the Fermi level are averaged over about 0.1 eV.", "The formation energy is relative to double hcp La, ferromagnetic fcc Co (lower in r²SCAN than its usual form) and hcp Zn.", "r²SCAN puts the magnetic metals Cr, Fe and Co too low in energy beside many of their compounds, so one that has been made can seem unstable, most of all where that element is among its competing phases. In our tests, the formation energies of CoSb, Co₂P, Zr₂Co, HfCo₂, FeGe, FeSi and Cr₃Si lay about 0.1 to 0.2 eV per atom above measured ones, but those of Pt's alloys with Cr or Fe (CrPt₃, FePt, FePt₃ and Fe₃Pt) lay about as far below.", "r²SCAN can give a metal moments that are too large, or that the real one lacks, and can choose the wrong order."], "caution": "Some of these results are doubtful; see the notes after them.", "structure": {"cell": {"a": 9.434, "b": 5.729, "c": 7.924, "beta": 108.52}, "sites": [["La", "8f", 0.1445, 0.1539, 0.1523], ["Co", "8f", 0.1428, 0.3467, 0.5204], ["Zn", "4e", 0, 0.6261, 0.25]], "relaxed_in": "r²SCAN", "before_relaxation": {"source": "a calculated one from the Alexandria database", "space_group": "C2/c", "cell": {"a": 9.613, "b": 5.588, "c": 7.936, "beta": 108.02}, "sites": [["La", "8f", 0.1448, 0.1543, 0.1496], ["Co", "8f", 0.1416, 0.3458, 0.5214], ["Zn", "4e", 0, 0.627, 0.25]]}}, "values": {"formation_energy_eV_per_atom": -0.045, "energy_above_hull_meV_per_atom": 120, "cohesive_energy_eV_per_atom": 3.8, "band_gap_eV": 0.0, "states_at_fermi_level_per_eV_per_atom": 0.58, "unenhanced_sommerfeld_coefficient_mJ_per_K2_per_mol_of_atoms": 1.37, "density_g_per_cm3": 7.54, "volume_Å3_per_atom": 20.3, "magnetic_order": "antiferromagnetic", "kind_of_order_is_decided_in_this_method": true, "net_moment_μB_per_formula_unit": 0.0, "dimensions_of_bonding": 3, "is_polar": false, "nearest_neighbours_Å": {"Co–Co": 2.42, "Co–Zn": 2.59, "La–Co": 2.73}, "neighbours": {"La": "6 Co at 2.73 to 3.28 Å, 4 Zn at 3.20 to 3.50 Å and 5 La at 3.49 to 3.75 Å", "Co": "1 Co at 2.42 Å, 2 Zn at 2.59 and 2.67 Å and 6 La at 2.73 to 3.28 Å [1 more Co at 3.15 Å]", "Zn": "4 Co (2 at 2.59 and 2 at 2.67 Å) and 8 La at 3.20 to 3.50 Å"}, "lowest_mixture_of_other_formulas": [{"formula": "LaCo", "space_group": "P6_3/mmc", "share_of_atoms": 0.533, "formation_energy_eV_per_atom": -0.07, "structure_is_from": "our own calculations"}, {"formula": "LaCo2Zn", "space_group": "Pmma", "share_of_atoms": 0.267, "formation_energy_eV_per_atom": -0.177, "structure_is_from": "Alexandria"}, {"formula": "LaZn2", "space_group": "Imma", "share_of_atoms": 0.2, "formation_energy_eV_per_atom": -0.4, "structure_is_from": "the Materials Project"}], "energy_above_that_mixture_meV_per_atom": 120}, "notes_on_the_results": {"notes": ["Learned potentials relaxed some other structures of this formula and put them higher, and DFT didn't calculate them, so one may still be lower. The nearest is in space group Immm, and is estimated to lie about 15 meV per atom higher.", "The relaxed crystal is itself among the listed phases, one from Alexandria."]}, "run_times": {"relaxation_and_ground_state": ["The learned potential PET-OMat, first guess at the structure, which DFT may not use (10 atoms): 9 s on 4 vCPUs (AMD EPYC).", "r²SCAN single point, 2 runs (10 atoms): 19 s (245 k-points, light settings) and 33 s (48 k-points, spin-polarised) on 4 vCPUs (AMD EPYC).", "r²SCAN single point, 14 runs (spin-polarised): from 9 s (10 atoms, 240 k-points, light settings) to 54 s (10 atoms, 245 k-points, light settings) on 16 vCPUs (AMD EPYC), summing to 6.3 min.", "r²SCAN relaxation, 2 runs (spin-polarised): 37 s (10 atoms, 200 k-points, 9 steps) and 54 s (20 atoms, 96 k-points, 7 steps) on 16 vCPUs (AMD EPYC).", "r²SCAN single point with band energies (20 atoms, 250 k-points, bands at 175 k-points, spin-polarised): 1.9 min on 16 vCPUs (AMD EPYC).", "Together these used 2.7 vCPU-hours."]}}